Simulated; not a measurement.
{"formula": "ZnBeTe2", "space_group": "P-4m2", "property": "large polarons", "method": {"name": "r²SCAN+rVV10, by Fröhlich's model and Feynman's solution of it, from the band masses, the Born charges and the vibrations at Γ, with the response to a field in r²SCAN", "program": "dft", "known_error": "In our tests on six simple semiconductors and halides, the electrons' coupling lay within 20% of the value that follows from measurements in five (listed by Devreese, arXiv:cond-mat/0004497) and was half of it in CuCl (whose measured phonon we took from memory), and holes, edges of d or f bands and compounds of Pb, Bi or Po weren't tested."}, "notes": ["Spin–orbit coupling is left out. Where an edge is made of the levels of Te, other than s levels, it can change that carrier's mass severalfold, and the other values change with the mass.", "Masses are in electron masses, at the polar phonons' energy from each band edge, and α is the Fröhlich coupling. The model leaves out short-range forces, which can trap a carrier whatever its α.", "The remaining notes are on the crystal's structure and ground state.", "The gap in r²SCAN+rVV10 is typically 20 to 30% too narrow, by our tests.", "With spin–orbit coupling a gap in r²SCAN+rVV10 is usually too narrow, so it needn't be nearer the real one than the gap without."], "values": {"electron_frohlich_coupling": 0.327, "electron_polaron_binding_meV": 11, "electron_polaron_mass_m_e": 0.31, "hole_frohlich_coupling": 0.373, "hole_polaron_binding_meV": 13, "hole_polaron_mass_m_e": 0.4, "mean_longitudinal_polar_phonon_meV": 34}, "structure": {"cell": {"a": 4.132, "c": 5.899}, "sites": [["Zn", "1a", 0, 0, 0], ["Be", "1c", 0.5, 0.5, 0.5], ["Te", "2g", 0, 0.5, 0.2703]], "relaxed_in": "r²SCAN+rVV10", "starting_structure": "a calculated one, made by putting other elements into a structure from the Materials Project or the Crystallography Open Database and relaxing it with the learned potential PET-OMat"}, "ground_state": {"method": "r²SCAN+rVV10", "program": "dft", "energy_above_hull_meV_per_atom": 18, "magnetic_order": "none"}, "notes_on_the_results": {"notes": ["ε∞ is 7.36 and ε₀ is 9.33, and 1/ε∞ − 1/ε₀, as a mean over directions, is 0.0288. The longitudinal polar modes that screen most lie between 24 and 59 meV.", "Electrons, at M: the conductivity mass is 0.29, and α uses ⟨√m⟩² = 0.30. Summed over the polar modes, α is 0.33, and with a mean phonon of 34 meV the length √(ħ/2mω) is 19.1 Å. The polaron is bound by 11.3 meV, and its mass is 0.31.", "Holes, at Γ: the conductivity mass is 0.37, and α uses ⟨√m⟩² = 0.40, over 2 bands. Summed over the polar modes, α is 0.37, and with a mean phonon of 34 meV the length √(ħ/2mω) is 16.7 Å. The polaron is bound by 12.9 meV, and its mass is 0.40. By direction and band, the masses run from about 0.12 to 1.8 or more, so one mass stands for them only roughly."]}, "run_times": {"this_property": ["r²SCAN+rVV10 finite-difference Γ-point phonons with their ground state (4 atoms, 150 k-points): 27 s on 4 vCPUs (AMD EPYC 9R45).", "r²SCAN DFPT permittivity and Born charges with their ground state (4 atoms, 150 k-points, further k-points of its own for the field's response): 14 s on 4 vCPUs (AMD EPYC 9R45).", "r²SCAN+rVV10 single point with band energies, 3 runs (4 atoms, 96 k-points): from 6 s (bands at 6 k-points) to 7 s (bands at 49 k-points) on 4 vCPUs (AMD EPYC), summing to 20 s.", "Together these used 4.1 vCPU-minutes."]}}